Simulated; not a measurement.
{"material": "amorphous SiO₂/largely crystalline HfO₂ with an oxide layer of 75% Yb and 25% In", "family": "dipole layers between amorphous silica and largely crystalline hafnia", "design": {"dopant": "Yb", "codopant": "In", "share": 25}, "added_cations_1e14_per_cm2": {"In": 1.81, "Yb": 5.44}, "method": "Learned potentials made this structure. NEP89 quenched the two films, and PET-MAD relaxed them, and then, with every mass set to 25 u, melted the middle of the stack at 5000 K, held it at 3200 K for 4.5 ps, cooled it to 1400 K in 9 ps and then to 100 K, and relaxed it. r²SCAN in VASP at 420 eV (PAW, Γ point, dipole correction) then relaxed it for up to 12 steps, towards 0.12 eV/Å. Atoms tagged 0 stayed where the potentials put them, and those tagged 2 moved as one body. A threshold shift is the vacuum step of a blank, which is the same stack with a layer of HfO₂, less this stack's. The learned potential is poor for open 4f shells, so it melted Lu in place of Yb, and only the DFT relaxation tells the two apart. There Yb is trivalent, with its 4f electrons held in the core, so their levels are left out of the gap. Our DFT code has no PAW file of Eu, Gd or Yb with 4f in the core, so VASP calculated these cells. The undoped ones are our DFT code's.", "check_against_measurements": "This method missed its check: for six elements, differences between mean shifts were 0.32 V off, where 0.25 was allowed and predicting no change gives 0.44. That supports a large change's direction, and not its size. The other quantities are unchecked. No measured shift was compared for In. No measured shift was compared for Yb.", "limits": "There is no silicon channel, gate metal or fixed charge, and the layer was put at the interface by hand. The potentials have no explicit long-range electrostatics. PET-MAD's energies favour large dipoles more than r²SCAN's do, so it probably exaggerates differences between layers. The slab's free faces can set its gap. The melt's height is fixed by an assumed volume for each oxide, which the added thickness mostly repeats.", "note": "This is one small glass. Its step scatters from glass to glass by 0.6 to 1.2 V, depending on the layer, so only the mean of many is a prediction. A state's shares are of its weight inside VASP's PAW spheres, and another division would give other shares.", "zero_of_the_shifts": "The blank only adds HfO₂ to HfO₂, which should shift nothing, yet its vacuum step lies 0.26 ± 0.05 V from that of the stack with no layer, for an unknown cause. So the zero of these shifts is unsure by about that much, and those from the blank were mostly more negative than the measured ones. This layer's mean shift is negative from the blank and positive from the stack with no layer, so the calculation doesn't show which way it moves a threshold.", "threshold_shift_of_all_cells_V": {"mean": -0.165, "standard_error": 0.072, "cells": 125, "mean_from_the_stack_with_no_layer": 0.103}, "r2SCAN": {"vacuum_step_hafnia_less_silica_eV": -1.421, "slab_gap_eV": 4.059, "highest_filled_state_shares": {"O": 0.91, "Si": 0.0, "Hf": 0.07, "Yb": 0.02, "In": 0.01}, "lowest_empty_state_shares": {"O": 0.33, "Si": 0.01, "Hf": 0.23, "Yb": 0.06, "In": 0.37}, "threshold_shift_V": -0.275, "largest_force_left_eV_per_angstrom": 0.204, "dopants": {"In": {"effective_coordination_number": 4.16, "oxygen_bond_angstrom": 2.074, "share_of_its_oxygens_on_Si": 0.22, "share_of_its_oxygens_on_Hf": 0.67}, "Yb": {"effective_coordination_number": 4.98, "oxygen_bond_angstrom": 2.182, "share_of_its_oxygens_on_Si": 0.39, "share_of_its_oxygens_on_Hf": 0.57}}, "Si_O_Si_bridges": 41, "oxygens_on_one_Si": 15, "O_O_bonds": 0}, "structure_from_the_learned_potentials": {"cell_angstrom": [10.5, 10.5, 29.0], "elements": "O O O O O Si Si O O O O O O O Si O O Si O O O Si Si Si Si O O Si O O O Si O Si O O O O O O O Si O O O Si O Si O O Si Si O O Si O Si O O Si Si O O O Si O Si O O Si O Si O O O O Hf Hf O Hf Hf O O O O O O O O Hf O O Hf Hf O Hf O Hf Hf O O O Hf O Hf Hf O Hf O Hf O O O O Hf O Hf Hf O Hf O Hf O Hf O O O O O O O O O O O O O O O Hf Hf Hf O O Yb O O In O O O O Yb Yb Yb O Yb O O O O O In Yb", "tags": "00010000110000011110000101110100111110010010011010111110110100111001111021121221221111122221212221111121122211212212122211121112221211222121211211111111111111111111", "positions_angstrom": [[8.595, 2.858, 5.162], [7.49, 2.323, 7.472], [4.572, 2.184, 7.757], [10.386, 4.22, 14.897], [8.938, 7.068, 8.414], [7.246, 3.088, 6.063], [4.482, 1.883, 6.168], [7.182, 4.684, 6.346], [7.467, 0.566, 11.96], [4.479, 0.03, 9.552], [0.291, 10.341, 7.827], [3.583, 8.041, 5.71], [9.866, 8.601, 6.121], [5.073, 6.066, 6.274], [10.054, 2.414, 5.764], [7.703, 5.662, 10.627], [9.236, 2.152, 15.556], [4.772, 1.593, 9.276], [3.679, 2.26, 10.268], [5.875, 2.416, 5.484], [7.478, 7.368, 6.312], [3.532, 6.531, 6.314], [8.811, 2.454, 8.394], [3.311, 5.014, 11.623], [6.568, 6.095, 6.849], [8.817, 3.752, 9.329], [1.982, 9.331, 10.332], [3.813, 2.211, 11.884], [2.935, 6.519, 7.835], [3.35, 4.951, 9.965], [10.207, 0.818, 5.426], [3.209, 9.513, 6.298], [5.769, 6.421, 16.325], [0.628, 8.938, 11.116], [3.677, 1.638, 15.067], [3.002, 0.987, 12.568], [9.006, 1.151, 9.306], [2.65, 5.409, 5.501], [6.499, 6.269, 8.47], [6.256, 1.909, 9.89], [4.184, 0.282, 5.922], [2.167, 3.931, 6.042], [0.939, 5.676, 9.472], [8.343, 9.506, 7.939], [10.048, 2.59, 7.374], [7.697, 6.823, 9.46], [5.381, 2.169, 12.309], [9.527, 10.202, 8.836], [7.763, 3.194, 11.685], [0.786, 3.398, 5.338], [0.258, 2.644, 15.196], [2.518, 1.005, 14.123], [9.849, 9.498, 10.237], [4.206, 8.067, 10.216], [0.597, 5.864, 11.05], [2.064, 4.099, 7.676], [3.449, 9.262, 9.506], [10.338, 7.714, 18.363], [1.741, 9.798, 5.702], [8.56, 4.289, 10.823], [8.673, 8.107, 7.145], [3.147, 9.31, 7.9], [0.099, 7.385, 11.225], [7.516, 7.99, 18.03], [1.086, 6.604, 18.876], [3.262, 2.797, 5.637], [2.335, 5.307, 8.747], [4.628, 5.676, 12.191], [7.36, 8.082, 10.404], [6.755, 1.902, 11.468], [1.314, 5.375, 17.786], [0.245, 10.005, 6.237], [3.926, 2.74, 23.771], [4.733, 4.527, 18.053], [10.41, 9.812, 16.56], [1.484, 2.739, 23.832], [8.883, 1.001, 19.727], [2.634, 4.488, 23.406], [9.134, 7.988, 21.817], [0.79, 2.859, 18.357], [0.045, 6.238, 22.307], [9.175, 9.743, 23.767], [7.735, 2.734, 19.862], [4.991, 6.235, 20.095], [8.318, 5.982, 15.509], [5.018, 9.825, 20.143], [4.938, 2.763, 20.142], [9.174, 2.743, 23.77], [6.733, 2.74, 23.824], [2.633, 0.988, 23.405], [6.414, 0.991, 22.006], [4.923, 8.158, 18.249], [7.88, 4.49, 23.399], [8.774, 4.485, 19.694], [1.484, 9.737, 23.83], [0.047, 2.74, 22.301], [9.136, 0.996, 21.814], [8.384, 4.229, 16.2], [3.615, 0.899, 19.622], [7.678, 0.886, 17.991], [1.02, 1.709, 14.131], [2.519, 2.828, 19.384], [2.633, 7.987, 23.407], [6.548, 3.322, 16.026], [8.841, 7.961, 19.698], [5.295, 6.241, 22.297], [6.409, 4.491, 22.008], [7.88, 7.989, 23.399], [0.996, 7.128, 15.099], [0.935, 9.658, 18.346], [3.886, 0.991, 21.82], [10.424, 1.085, 18.396], [6.733, 6.241, 23.823], [3.926, 9.743, 23.777], [6.188, 6.386, 18.341], [3.885, 7.994, 21.82], [3.588, 8.064, 19.745], [7.883, 0.991, 23.397], [1.162, 0.989, 22.016], [0.049, 9.738, 22.3], [6.33, 9.732, 16.268], [3.682, 4.498, 19.751], [2.454, 9.768, 20.039], [5.296, 2.74, 22.298], [0.243, 9.496, 12.58], [1.289, 2.839, 16.435], [3.11, 3.574, 12.348], [1.16, 4.491, 22.02], [1.486, 6.238, 23.838], [3.929, 6.241, 23.774], [10.245, 9.697, 20.096], [6.734, 9.741, 23.825], [7.374, 4.69, 18.049], [2.425, 6.189, 19.908], [9.131, 4.496, 21.815], [3.882, 4.494, 21.817], [9.175, 6.24, 23.779], [2.553, 0.338, 17.806], [1.162, 7.984, 22.018], [6.34, 9.716, 18.415], [5.295, 9.741, 22.302], [1.355, 5.404, 15.736], [10.265, 2.89, 20.194], [6.411, 7.991, 22.008], [8.284, 9.236, 12.278], [3.111, 4.933, 15.174], [1.904, 5.762, 11.981], [4.919, 4.579, 15.838], [9.653, 3.975, 17.865], [9.964, 4.781, 11.48], [8.745, 9.226, 14.485], [2.389, 9.994, 14.765], [7.135, 7.756, 15.233], [5.611, 7.332, 11.516], [6.237, 2.741, 18.317], [7.736, 6.27, 19.936], [8.521, 0.202, 16.072], [6.65, 8.076, 13.179], [5.014, 0.908, 18.085], [10.395, 6.077, 20.073], [2.13, 7.9, 18.295], [7.746, 9.732, 19.918], [0.461, 9.006, 14.659], [4.032, 0.023, 16.282]]}, "structure_after_r2SCAN": {"cell_angstrom": [10.5, 10.5, 29.0], "elements": "O O O O O Si Si O O O O O O O Si O O Si O O O Si Si Si Si O O Si O O O Si O Si O O O O O O O Si O O O Si O Si O O Si Si O O Si O Si O O Si Si O O O Si O Si O O Si O Si O O O O Hf Hf O Hf Hf O O O O O O O O Hf O O Hf Hf O Hf O Hf Hf O O O Hf O Hf Hf O Hf O Hf O O O O Hf O Hf Hf O Hf O Hf O Hf O O O O O O O O O O O O O O O Hf Hf Hf O O Yb O O In O O O O Yb Yb Yb O Yb O O O O O In Yb", "tags": "00010000110000011110000101110100111110010010011010111110110100111001111021121221221111122221212221111121122211212212122211121112221211222121211211111111111111111111", "positions_angstrom": [[8.595, 2.858, 5.162], [7.49, 2.323, 7.472], [4.572, 2.184, 7.757], [10.171, 4.558, 14.491], [8.938, 7.068, 8.414], [7.246, 3.088, 6.063], [4.482, 1.883, 6.168], [7.182, 4.684, 6.346], [7.475, 0.684, 11.964], [4.434, 0.058, 9.594], [0.291, 10.341, 7.827], [3.583, 8.041, 5.71], [9.866, 8.601, 6.121], [5.073, 6.066, 6.274], [10.054, 2.414, 5.764], [7.715, 5.72, 10.628], [8.991, 2.525, 15.22], [4.758, 1.61, 9.268], [3.663, 2.344, 10.197], [5.875, 2.416, 5.484], [7.478, 7.368, 6.312], [3.532, 6.531, 6.314], [8.811, 2.454, 8.394], [3.289, 5.074, 11.648], [6.568, 6.095, 6.849], [8.774, 3.752, 9.333], [1.934, 9.351, 10.301], [3.746, 2.254, 11.807], [2.935, 6.519, 7.835], [3.359, 5.021, 9.988], [10.207, 0.818, 5.426], [3.209, 9.513, 6.298], [5.505, 6.793, 15.999], [0.591, 8.951, 11.092], [3.399, 1.937, 14.806], [2.826, 1.06, 12.393], [9.02, 1.154, 9.308], [2.65, 5.409, 5.501], [6.499, 6.269, 8.47], [6.241, 1.937, 9.879], [4.184, 0.282, 5.922], [2.167, 3.931, 6.042], [0.931, 5.67, 9.466], [8.343, 9.506, 7.939], [10.048, 2.59, 7.374], [7.69, 6.85, 9.441], [5.302, 2.159, 12.279], [9.527, 10.202, 8.836], [7.671, 3.29, 11.694], [0.786, 3.398, 5.338], [0.009, 2.989, 14.83], [2.246, 1.236, 13.907], [9.797, 9.455, 10.208], [4.136, 8.059, 10.182], [0.576, 5.878, 11.04], [2.064, 4.099, 7.676], [3.406, 9.289, 9.504], [10.12, 8.105, 18.006], [1.741, 9.798, 5.702], [8.535, 4.322, 10.818], [8.673, 8.107, 7.145], [3.147, 9.31, 7.9], [0.079, 7.399, 11.215], [7.269, 8.37, 17.636], [0.863, 6.998, 18.525], [3.262, 2.797, 5.637], [2.335, 5.307, 8.747], [4.596, 5.72, 12.287], [7.312, 8.131, 10.33], [6.702, 1.974, 11.461], [1.173, 5.68, 17.531], [0.245, 10.005, 6.237], [3.641, 3.164, 23.369], [4.491, 4.934, 17.69], [10.117, 10.266, 16.314], [1.2, 3.163, 23.43], [8.636, 1.41, 19.336], [2.349, 4.912, 23.004], [8.849, 8.412, 21.415], [0.546, 3.296, 18.025], [-0.239, 6.662, 21.905], [8.89, 10.167, 23.365], [7.494, 3.138, 19.465], [4.721, 6.641, 19.712], [8.072, 6.3, 15.134], [4.759, 10.234, 19.766], [4.673, 3.195, 19.757], [8.889, 3.167, 23.368], [6.448, 3.164, 23.422], [2.348, 1.412, 23.003], [6.129, 1.415, 21.604], [4.686, 8.572, 17.884], [7.595, 4.914, 22.996], [8.511, 4.897, 19.306], [1.2, 10.161, 23.428], [-0.238, 3.164, 21.899], [8.852, 1.42, 21.412], [8.152, 4.576, 15.842], [3.36, 1.314, 19.248], [7.45, 1.28, 17.624], [0.765, 1.968, 13.834], [2.269, 3.221, 19.032], [2.348, 8.411, 23.005], [6.323, 3.674, 15.676], [8.59, 8.351, 19.304], [5.011, 6.665, 21.895], [6.125, 4.915, 21.606], [7.596, 8.413, 22.997], [0.767, 7.379, 14.983], [0.7, 10.076, 18.032], [3.601, 1.415, 21.418], [10.234, 1.512, 18.104], [6.449, 6.665, 23.421], [3.642, 10.167, 23.375], [5.918, 6.753, 17.998], [3.6, 8.418, 21.418], [3.334, 8.486, 19.368], [7.598, 1.415, 22.995], [0.877, 1.413, 21.614], [-0.236, 10.162, 21.898], [6.092, 10.134, 15.931], [3.398, 4.916, 19.353], [2.196, 10.178, 19.699], [5.011, 3.164, 21.896], [0.164, 9.587, 12.5], [1.021, 3.244, 16.088], [3.074, 3.616, 12.311], [0.875, 4.915, 21.618], [1.202, 6.662, 23.436], [3.644, 6.665, 23.372], [9.977, 10.096, 19.722], [6.45, 10.165, 23.423], [7.128, 5.082, 17.678], [2.171, 6.644, 19.602], [8.846, 4.92, 21.413], [3.598, 4.918, 21.415], [8.89, 6.664, 23.377], [2.334, 0.721, 17.486], [0.877, 8.408, 21.616], [6.106, 10.111, 18.076], [5.01, 10.165, 21.9], [1.148, 5.624, 15.466], [10.002, 3.348, 19.81], [6.127, 8.415, 21.606], [8.223, 9.322, 12.127], [2.887, 5.255, 14.841], [1.877, 5.812, 11.981], [4.734, 4.957, 15.394], [9.432, 4.422, 17.485], [9.952, 4.782, 11.46], [8.552, 9.463, 14.301], [2.133, 10.265, 14.626], [6.933, 8.098, 15.04], [5.571, 7.325, 11.416], [5.977, 3.149, 17.952], [7.473, 6.681, 19.548], [8.216, 0.598, 15.697], [6.503, 8.284, 12.985], [4.79, 1.297, 17.744], [10.127, 6.481, 19.696], [1.898, 8.304, 17.926], [7.505, 10.124, 19.534], [0.235, 9.25, 14.58], [3.837, 0.316, 15.993]]}, "run_times": ["melt and quench of 2 cells with the learned potential PET-MAD, 64 runs (164 atoms): 4,088 to 6,541 s each on 4 vCPUs (AMD EPYC).", "r²SCAN relaxation in VASP, 127 runs (164 atoms): 902 to 9,894 s each on 16 vCPUs (AMD EPYC, Intel Xeon).", "HSE06 single point in VASP, 4 runs (164 atoms): 1,234 to 2,274 s each on 16 vCPUs (AMD EPYC).", "r²SCAN relaxation in VASP, with no result as it passed its time limit: 24,004 s on 16 vCPUs (AMD EPYC)."]}